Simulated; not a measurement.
{"formula": "La3Au2O", "space_group": "C2/c", "property": "plasma frequency and Fermi velocity", "method": {"name": "r²SCAN", "program": "The DFT code and BoltzTraP2 26.3.1", "known_error": "In our tests on 28 metals, its plasma frequencies missed the measured ones by 13% in the median and were mostly too high, most of all in the magnets Fe and FeSn, at 1.7 and 2.6 times the measured."}, "notes": ["BoltzTraP2 interpolated the bands from 1364 irreducible k-points. The sums over the Fermi surface are at 300 K, without spin–orbit coupling. The plasma frequency is Drude's, unscreened. All electrons are taken to have one mean free path λ, which isn't calculated. Correlations that make electrons heavier are left out."], "values": {"plasma_frequency_eV": 2.33, "rms_fermi_velocity_1e5_m_per_s": 2.78, "resistivity_times_mean_free_path_1e-16_ohm_m2": 27.0, "lowest_plasma_frequency_eV": 2.07, "highest_plasma_frequency_eV": 2.55, "resistivity_times_mean_free_path_along_best_axis_1e-16_ohm_m2": 23.2, "resistivity_times_mean_free_path_along_worst_axis_1e-16_ohm_m2": 32.6}, "structure": {"cell": {"a": 11.885, "b": 7.342, "c": 7.445, "beta": 106.01}, "sites": [["La", "4e", 0, 0.0929, 0.25], ["La", "8f", 0.139, 0.4351, 0.9773], ["Au", "8f", 0.1735, 0.1762, 0.6449], ["O", "4e", 0, 0.4133, 0.25]], "relaxed_in": "r²SCAN", "starting_structure": "a calculated one from the Alexandria database"}, "ground_state": {"method": "r²SCAN", "program": "dft", "energy_above_hull_meV_per_atom": 93, "magnetic_order": "none"}, "notes_on_the_results": {"notes": ["The plasma frequency is 2.55 eV along b, 2.34 at 3° from [101] and 2.07 at 23° from c, with a root mean square of 2.33. On their own k-mesh, these sums have 0.70 states per eV and atom at the Fermi level.", "The resistivity times λ is 23.2 × 10⁻¹⁶ Ω m² along b, 26.7 at 3° from [101] and 32.6 at 23° from c, with a harmonic mean of 27.0."]}, "run_times": {"this_property": ["r²SCAN single point with band energies, 7 runs (12 atoms, 144 k-points): from 18 s (bands at 84 k-points) to 77 s (bands at 1,364 k-points) on 16 vCPUs (AMD EPYC), summing to 5.0 min.", "BoltzTraP2, band interpolation and Boltzmann transport, 4 runs (12 atoms, 6 bands): from 4 s (84 irreducible k-points) to 11 s (1,364 irreducible k-points) on 4 vCPUs (AMD EPYC), summing to 24 s.", "Together these used 82 vCPU-minutes."]}}